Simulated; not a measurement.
{"film": "amorphous Ga₂O₃", "guest": "Fe", "method": "Plane-wave PAW DFT in our DFT code, at Γ, in fixed periodic cells with one added atom of the guest. Many starts were proposed by a learned potential, and r²SCAN found every structure here, with a cutoff of 330 eV, coarse grids and a held total spin. Energies are single points at those structures, with a free spin and the program's search for lower electronic states, in r²SCAN, r²SCAN+rVV10 and PBEsol at 570 eV, and in HSE06 and DD-PBE0 at 510 eV. (The cutoffs are smooth, and the program's warnings quote their upper ends, 10% higher.) Another method may prefer another site, spin or path than r²SCAN's. DD-PBE0 is PBE0 with 1/ε∞ of exact exchange, here 0.29. A full shell with a wide gap was tested for a magnetic state only in r²SCAN. There is no spin–orbit coupling, and no thermal or zero-point term. A cell's highest filled and lowest empty Kohn–Sham levels are given where they lie at the guest, shifted for its images, which can put them outside the gap.", "cells": "The film is modelled by 6 periodic cells, with no surface, which were chosen from 8 for a low energy and a wide gap. First the learned potential PET-MAD-S 1.6 quenched them from the melt at a median rate of about 50 K/ps, with springs to keep hot anions from pairing. r²SCAN, in an earlier build of our DFT code, then aged each by keeping whichever of over 100 local disturbances lowered it, and r²SCAN+rVV10 relaxed it to zero stress. This record uses 2 of them.", "check_against_measurements": "We found no measured energy of solution or charge level to check these against. Ten ions' bonds in silica, two silicate glasses and As₂Se₃ were a mean of 3.7% from those in X-ray absorption, and mostly too long, which missed our mark of 3%. The measured ions have compensating charges nearby, which these lack, and six are in a glass of another composition.", "known_errors": "Cells scatter by a median 0.14 eV, and in 10 trials another seed's first search moved the stablest energy by a mean of 0.15 eV (each about 6% of a typical one), and at worst by 0.65 eV. In cells four times as large, 9 energies at charge +1 moved by a mean of 0.02 eV (about 1%), 16 at +2 by 0.10 eV (2%), and 10 at higher charges by 0.25 eV (5%), and at worst by 0.53 eV. About a tenth of charged sites have a potential that is centred away from the guest, and can be further off. VASP's r²SCAN, at the same structures, differed from 21 energies of solution by a mean of 0.04 eV (1.5%). A search twice as hard found a site over 0.1 eV lower for 16 of 81 charges, and ended that much higher for 3. Real films have rarer and deeper sites, and other defects, than a few small cells do, and their density may differ.", "film_alone": {"atoms_in_a_cell": {"Ga": 42, "O": 63}, "density_g_per_cm3": 5.33, "r²SCAN_permittivity_at_Γ_as_a_median_of_three_cells": {"static": 11.27, "optical": 3.47}, "gap_at_Γ_eV": {"r²SCAN": 2.6, "r²SCAN+rVV10": 2.55, "PBEsol": 1.95, "HSE06": 3.78, "DD-PBE0": 4.93}}, "definitions": "An energy of solution is that of moving one atom from its own crystal (ferromagnetic bcc Fe, relaxed in each semilocal method on a dense mesh), or from the vacuum, to the lowest site found in a cell. Any electrons go to or from the middle of that method's gap. A real contact sets another Fermi level, and each eV higher adds the charge × 1 eV, so a negative energy needn't mean that the metal dissolves. A charge is the whole cell's, and needn't be the guest's oxidation state. Its images are corrected by Kumagai and Oba's scheme. Charges from −1 to +3 were tried. A learned potential relaxed over 100 starts in a cell, in its voids and its bonds, and at each charge r²SCAN relaxed the lowest few and some others. In cell 1 r²SCAN also started from low sites found there for Mn, Ga and Rh. In cell 2 r²SCAN also started from low sites found there for Rh, Al, Ni and Mn. The guest replaces no atom, so a slow reaction with the film could end lower. A charge has values only if r²SCAN leaves no loose electron, hole or spin in the film in at least half of the cells, though the film's own bonds may take up or give a pair of electrons. A level under 0 or over the gap lies in a band. Two of the film's atoms count as bonded up to 0.33 Å over their covalent radii's sum, unless both are Si, Ge, B or P and they share two or more N, O or C neighbours. A bond is listed as broken or made only if their distance also changes by over 0.5 Å, and a metal's contacts with metals, Si or Ge aren't listed.", "stablest_charge_at_mid-gap": {"r²SCAN": "+3", "r²SCAN+rVV10": "+3", "PBEsol": "+3", "HSE06": "+3", "DD-PBE0": "+3"}, "its_mean_energy_of_solution_eV": {"from_its_crystal": {"r²SCAN": -2.52, "r²SCAN+rVV10": -2.69, "PBEsol": -1.76}, "from_the_free_atom": {"r²SCAN": -7.14, "r²SCAN+rVV10": -7.57, "PBEsol": -7.42, "HSE06": -7.09, "DD-PBE0": -7.3}}, "references'_moments_μB": {"the_free_atom": 4.0, "an_atom_of_its_crystal": {"r²SCAN": 2.6, "r²SCAN+rVV10": 2.6, "PBEsol": 2.1}}, "mean_charge_levels_over_the_valence_edge_eV": {"r²SCAN": {"+3/+2": 1.54}, "r²SCAN+rVV10": {"+3/+2": 1.54}, "PBEsol": {"+3/+2": 1.2}, "HSE06": {"+3/+2": 2.15}, "DD-PBE0": {"+3/+2": 2.76}}, "methods_agree_on": {"the_stablest_charge": true, "the_sign_from_its_crystal": true, "the_sign_from_the_free_atom": true}, "by_charge": {"+2": {"mean_from_its_crystal_eV": {"r²SCAN": -2.27, "r²SCAN+rVV10": -2.42, "PBEsol": -1.53}, "mean_from_the_free_atom_eV": {"r²SCAN": -6.9, "r²SCAN+rVV10": -7.31, "PBEsol": -7.19, "HSE06": -6.83, "DD-PBE0": -7.01}, "r²SCAN_lowest_sites": {"cell 1": {"charge_correction_in_that_eV": 0.58, "film's_bonds_changed": {"broken": {"Ga–O": 2}, "made": {"Ga–O": 2}}, "neighbours_Å": "O 1.92, O 2.00, O 2.02, O 2.18", "guest's_Bader_charge_e": 1.43, "cell's_moment_μB": 4.0, "guest's_Hirshfeld_moment_μB": 3.65, "highest_filled_level": {"over_the_film's_valence_edge_eV": 1.6, "share_on_the_guest": 0.8}}, "cell 2": {"from_its_crystal_eV": -2.55, "charge_correction_in_that_eV": 0.44, "film's_bonds_changed": {"broken": {"Ga–O": 21}, "made": {"Ga–O": 18}}, "neighbours_Å": "O 1.90, O 1.92, O 1.93, O 2.09", "guest's_Bader_charge_e": 1.48, "cell's_moment_μB": 4.0, "guest's_Hirshfeld_moment_μB": 3.69, "highest_filled_level": {"over_the_film's_valence_edge_eV": 1.57, "share_on_the_guest": 0.57}}}}, "+3": {"mean_from_its_crystal_eV": {"r²SCAN": -2.52, "r²SCAN+rVV10": -2.69, "PBEsol": -1.76}, "mean_from_the_free_atom_eV": {"r²SCAN": -7.14, "r²SCAN+rVV10": -7.57, "PBEsol": -7.42, "HSE06": -7.09, "DD-PBE0": -7.3}, "r²SCAN_lowest_sites": {"cell 2": {"from_its_crystal_eV": -2.97, "charge_correction_in_that_eV": 1.08, "film's_bonds_changed": {"broken": {"Ga–O": 21}, "made": {"Ga–O": 17}}, "neighbours_Å": "O 1.85, O 1.92, O 2.00, O 2.03, O 2.18", "guest's_Bader_charge_e": 1.8, "cell's_moment_μB": 5.0, "guest's_Hirshfeld_moment_μB": 4.05, "highest_filled_level": {"over_the_film's_valence_edge_eV": -0.56, "share_on_the_guest": 0.31}, "lowest_empty_level": {"over_the_film's_valence_edge_eV": 1.48, "share_on_the_guest": 0.79}}}}}, "charges_with_no_value": {"−1": "In r²SCAN an electron lies in the film, away from the guest, in most or all of the cells.", "0": "In r²SCAN an electron lies in the film, away from the guest, in most or all of the cells.", "+1": "In r²SCAN an electron lies in the film, away from the guest, in most or all of the cells."}, "run_times": ["the guest's starting places, by geometry alone, 2 runs: 5 to 6 s each on 4 vCPUs (AMD EPYC 9755).", "relaxations with a learned potential, and not DFT, 20 runs (106 atoms): 3 to 18 s each on one shared H100.", "relaxations at each charge, in r²SCAN at the searches' cutoff, in our DFT code, 2 runs (106 atoms): 160 to 176 s each on one H100.", "relaxations at each charge, in r²SCAN at the searches' cutoff, in our DFT code, 5 runs (106 atoms): 687 to 2,241 s each on 4 vCPUs (AMD EPYC 9755).", "single points in r²SCAN, then r²SCAN+rVV10, then PBEsol, with the search for lower states, in our DFT code, 6 runs (105 to 106 atoms): 54 to 534 s each on 8 vCPUs (AMD EPYC, AMD EPYC 9755).", "single points in HSE06, then DD-PBE0, with the search for lower states, in our DFT code, 2 runs (105 atoms): 13 s each on one H200.", "relaxations of the film with the guest taken out, in r²SCAN at the searches' cutoff, in our DFT code, 4 runs (105 atoms): 133 to 173 s each on 4 vCPUs (AMD EPYC 9755).", "single points in r²SCAN, with the search for lower states, in our DFT code, 4 runs (105 atoms): 75 to 98 s each on 8 vCPUs (AMD EPYC 9755).", "single points in HSE06, then DD-PBE0, with the search for lower states, in our DFT code, 4 runs (106 atoms): 27 to 48 s each on one H100.", "the free atom in r²SCAN, in our DFT code (1 atoms): 56 s on 8 vCPUs (AMD EPYC).", "the free atom in r²SCAN+rVV10, in our DFT code (1 atoms): 90 s on 8 vCPUs (AMD EPYC).", "the free atom in PBEsol, in our DFT code (1 atoms): 75 s on 8 vCPUs (AMD EPYC).", "the free atom in HSE06, in our DFT code (1 atoms): 60 s on 8 vCPUs (AMD EPYC).", "the free atom in DD-PBE0, in our DFT code (1 atoms): 120 s on 8 vCPUs (AMD EPYC 9755).", "the guest's own crystal, relaxed in r²SCAN, in our DFT code (1 atoms): 8 s on 8 vCPUs (AMD EPYC).", "the guest's own crystal, relaxed in r²SCAN+rVV10, in our DFT code (1 atoms): 10 s on 8 vCPUs (AMD EPYC).", "the guest's own crystal, relaxed in PBEsol, in our DFT code (1 atoms): 7 s on 8 vCPUs (AMD EPYC)."]}